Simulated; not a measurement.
{"formula": "Ti3IrAl2C", "space_group": "Fd-3m", "property": "relaxed structure and formation energy", "method": {"name": "r²SCAN", "program": "dft", "known_error": "On alloys and other crystals with few anions or none in our tests, it missed measured formation enthalpies by 0.05 eV per atom and volumes by 1.5% on average. Its competing phases and elements may have used any of our builds. Put on one zero, their energies agreed within 0.13 meV per atom in nine of ten, but about one magnetic run in fifty ended in another state."}, "notes": ["A learned potential took the relaxation's first steps, and DFT finished it. No distortion of lower symmetry was looked for, except any that an order of spins or orbitals brings, so the crystal may be unstable against one.", "The values with spin–orbit coupling rest on a further run, with no atom moved. All the others leave it out.", "The hull is built from a list of measured and predicted phases of these elements, in the same method. Most of those were relaxed by a learned potential and then loosely by DFT, which in a few left the potential's cell as it was.", "In our tests the cohesive energies of 22 transition metals missed by 0.4 eV per atom on average, and a compound carries its elements' errors in proportion.", "The states at the Fermi level are averaged over about 0.1 eV.", "Our list of phases has no other structure of this formula, so none was compared."], "structure": {"origin_choice": 2, "cell": {"a": 11.563}, "sites": [["Ti", "48f", 0.4377, 0.125, 0.125], ["Ir", "16c", 0, 0, 0], ["Al", "32e", 0.21, 0.21, 0.21], ["C", "16d", 0.5, 0.5, 0.5]], "relaxed_in": "r²SCAN", "before_relaxation": {"source": "a guess, made by putting other elements into another crystal's structure, and relaxing or resizing it with learned potentials", "space_group": "Fd-3m", "origin_choice": 2, "cell": {"a": 11.564}, "sites": [["Ti", "48f", 0.4348, 0.125, 0.125], ["Ir", "16c", 0, 0, 0], ["Al", "32e", 0.2099, 0.2099, 0.2099], ["C", "16d", 0.5, 0.5, 0.5]]}}, "values": {"formation_energy_eV_per_atom": -0.912, "energy_above_hull_meV_per_atom": 0, "cohesive_energy_eV_per_atom": 6.05, "band_gap_eV": 0.0, "states_at_fermi_level_per_eV_per_atom": 0.57, "unenhanced_sommerfeld_coefficient_mJ_per_K2_per_mol_of_atoms": 1.35, "density_g_per_cm3": 6.9, "volume_Å3_per_atom": 13.81, "magnetic_order": "none", "formation_energy_with_spin_orbit_eV_per_atom": -0.911, "band_gap_with_spin_orbit_eV": 0.0, "states_at_fermi_level_with_spin_orbit_per_eV_per_atom": 0.69, "dimensions_of_bonding": 3, "is_polar": false, "nearest_neighbours_Å": {"Ti–C": 2.17, "Ir–Al": 2.51}, "neighbours": {"Ti": "2 C at 2.17 Å (141° apart), 4 Al (2 at 2.71 and 2 at 2.98 Å), 2 Ir at 2.98 Å and 8 Ti (4 at 3.06 and 4 at 3.07 Å)", "Ir": "6 Al at 2.51 Å and 6 Ti at 2.98 Å [icosahedron]", "Al": "3 Ir at 2.51 Å, 6 Ti (3 at 2.71 and 3 at 2.98 Å) and 3 Al at 2.78 Å", "C": "6 Ti at 2.17 Å [CTi₆ octahedron]"}, "lowest_mixture_of_other_formulas": [{"formula": "Ti3AlC2", "space_group": "P6_3/mmc", "share_of_atoms": 0.398, "formation_energy_eV_per_atom": -0.883, "structure_is_from": "the Materials Project"}, {"formula": "Ti13Ir8Al9", "space_group": "R3m", "share_of_atoms": 0.357, "formation_energy_eV_per_atom": -0.921, "structure_is_by_analogy": true}, {"formula": "Ti8Ir7Al15", "space_group": "Imm2", "share_of_atoms": 0.204, "formation_energy_eV_per_atom": -0.896, "structure_is_by_analogy": true}, {"formula": "Ti2AlC", "space_group": "P6_3/mmc", "share_of_atoms": 0.041, "formation_energy_eV_per_atom": -0.792, "structure_is_from": "the Materials Project"}], "energy_above_that_mixture_meV_per_atom": -17}, "notes_on_the_results": {"notes": ["The formation energy is relative to ω-Ti (lower in r²SCAN than its usual form), fcc Ir, fcc Al and graphite.", "The relaxed crystal is itself among the listed phases, one built by analogy with a form of Ti₃NiAl₂C.", "No lower state came from starting with parallel or opposed spins."]}, "run_times": {"relaxation_and_ground_state": ["The learned potential PET-MAD, first guess at the structure, which DFT may not use (28 atoms): 6 s on 4 vCPUs (AMD EPYC).", "r²SCAN single point, 4 runs (28 atoms): from 8 s (5×5×5 k-mesh, light settings) to 14 s (6×6×6 k-mesh) on 4 vCPUs, summing to 43 s.", "r²SCAN single point, 9 runs (spin-polarised, light settings): from 7 s (28 atoms, 5×5×5 k-mesh) to 52 s (56 atoms, 54 k-points) on 16 vCPUs, summing to 2.4 min.", "r²SCAN relaxation (28 atoms, 5×5×5 k-mesh, 5 steps): 18 s on 16 vCPUs (AMD EPYC).", "r²SCAN single point with band energies (28 atoms, 5×5×5 k-mesh, bands at 29 k-points): 14 s on 16 vCPUs (Intel Xeon).", "r²SCAN single point with density of states (28 atoms, 4×4×4 k-mesh, 8×8×8 k-mesh for the density of states): 7 s on 16 vCPUs (AMD EPYC).", "r²SCAN+SOC single point with density of states (28 atoms, 4×4×4 k-mesh, 8×8×8 k-mesh for the density of states): 19 s on 16 vCPUs (AMD EPYC).", "Together these used 56 vCPU-minutes."]}}